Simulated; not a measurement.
{"fragment": "H2", "formula": "H2", "covered_by": "Br*, 4 in the cell, or 3.6 a nm²", "face": "Mo(110)", "about": "Part of a network of reactions for the thermal atomic layer deposition of Mo on itself. The slab was cut from the crystal at rev-vdW-DF2's lattice (a = 3.149 Å), and is 6.7 Å thick, with its lowest 50% of atoms held. In rev-vdW-DF2's tests of this slab with Cl, CO and an adatom, a finer k-mesh than the energies' moved an energy of adsorption by up to 0.03 eV (1.5%), a wider cell (where the site was the same) by 0.02 eV (0.8%), and more held layers by 0.02 eV (0.9%), where the percentages are of those energies' mean size. ", "method": "Plane-wave PAW DFT in our DFT code. rev-vdW-DF2 made the structures and vibrations, from starts that learned potentials proposed, and r²SCAN+rVV10, optB88-vdW and RPBE are single points on those structures. optB88-vdW is close kin to rev-vdW-DF2, so their agreement shows little. RPBE has no dispersion, so it binds large fragments too weakly, to the slab and to each other. A star marks what is adsorbed. Energies are electronic, with no zero-point energy unless they say so. PET-MAD ran with D3 dispersion. The slab is Mo64, with its lowest 32 atoms held, in a cell of 1.12 nm² by 25 Å, with a dipole correction. Its k-mesh is 2×2 shifted for structures and 3×3 for energies, which are extrapolated from a Gaussian smearing of 0.2 eV. Each energy had a search for lower electronic states. rev-vdW-DF2's also tested for a magnet, and the other methods have spin only where it found one. In a bond or a structure the slab's atoms are marked (s) and the layer's (l), and z is from the slab's highest atom under the layer alone. Atoms count as bonded within 1.22 times the sum of their covalent radii plus 0.1 Å, and hollows of different stacking aren't told apart. Wavenumbers are with the slab held still, so by the reduced mass the stretch of a bond to one of its atoms is too low, by up to about half where that atom is much the lighter. The layer is held still too, so the stretch of a heavy atom's bond to one of its light atoms can be several times too low. The layer's copies are spectators, and whatever the equation names is added to them. Every structure has that same count, which stay whole on the slab but are arranged anew, and its energy is taken against the layer alone, as its own search arranged it, which needn't be the lowest way. What is added can squeeze the spectators into the rest of a small cell, which can cost more than on a wide face at this coverage. Only a metal atom that is added, bare or in a complex, may bond to spectators, and not if one of its ligands is their like. Any other bond to one counts as another species, and so as another step. Whether such a layer would form, or last at a process's temperature, isn't tested here.", "the_layer_alone_in_rev-vdW-DF2": {"copies_by_their_bonds": {"Br to 3 Mo": 4}}, "known_errors": ["Against 9 binding energies of H, O and small molecules on Ru, Rh and Ir, derived from measurements, the mean absolute error was 0.33 eV (29% of the mean size) in rev-vdW-DF2, 0.49 (43%) in r²SCAN+rVV10, 0.33 (29%) in optB88-vdW and 0.29 (25%) in RPBE. In rev-vdW-DF2, all of them were too strong. RPBE's error is mostly that of NH₃ and two alkanes, which it binds too weakly or not at all. In rev-vdW-DF2, 7 differences between them of over 0.2 eV (0.61 on average) were 25% off, and 100% had the right sign. So rev-vdW-DF2 missed our pass mark (0.2 eV and 25%, with differences under 50% off and 85% right in sign). Trends between faces are barely tested. No measured case had a halogen, a precursor or a large ligand, or was on Mo or a compound.", "That check is of clean faces. Among spectators only two values were checked, water's binding among O on Ru and CO's barrier to burning among O on Rh (with 0.44 of a layer, against the measured 0.5), and the mean absolute error was 0.18 eV (20% of the mean size) in rev-vdW-DF2, 0.33 (37%) in r²SCAN+rVV10, 0.18 (21%) in optB88-vdW and 0.27 (30%) in RPBE. These are too few for a pass.", "A lower arrangement may exist. A fragment that is no step's reactant has seldom had such a start.", "Of 161 random states and tops on covered faces, a search twice as long from another seed found one lower by over 0.1 eV for 29 (18%), by 1.12 eV at most, and only a higher one for 25. It found one for 1 of the 2 that had none.", "In 14 random cases with no spin in the narrower cells, VASP's r²SCAN+rVV10 gave the saddles' heights over their two ends within 0.008 eV of this program's on average (1.0% of their mean size), and 0.04 eV at worst."], "search": "The learned potential PET-MAD relaxed 56 starts, and then 32 changes to the lowest. The starts brought the free molecule down onto the layer or into a hole in it, or took its poses from the clean face, so a lower form may lie behind a barrier. Some were set aside, as it left the surface (7 starts). Another learned potential relaxed the lowest again. DFT relaxed 6 of the proposed structures.", "reaction": "H2(g) → H2*", "its_energy_eV": {"covered": {"rev-vdW-DF2": -0.37, "r²SCAN+rVV10": -0.44, "optB88-vdW": -0.33, "RPBE": -0.14, "range": "0.30 eV, 94% of their mean size (0.11 eV without RPBE)", "signs": "agree"}, "clean": {"rev-vdW-DF2": -0.4, "r²SCAN+rVV10": -0.49, "optB88-vdW": -0.35, "RPBE": -0.21}}, "rise_from_the_clean_face_eV": {"rev-vdW-DF2": 0.03, "r²SCAN+rVV10": 0.05, "optB88-vdW": 0.02, "RPBE": 0.06, "range": "0.04 eV, of values near zero (0.03 eV without RPBE)", "signs": "too near zero to tell"}, "entrance": "PET-MAD pressed the molecule through the layer onto the slab and lifted it off in several ways, and DFT relaxed only the highest point of the lowest one or two, with the height of its centre held and springs that keep its bonds from stretching far, which can raise it. A point whose layer then moved by over 0.8 Å is passed over, so the easiest way in may be lower. It lay 2.9 Å from the slab, and at -0.05 eV against the free molecule in rev-vdW-DF2. So no clear barrier over the gas was seen, but the potential may hide one further in.", "in_rev-vdW-DF2": {"bonded": "H to 1 Mo (×2)", "bonded_on_the_clean_face": "H to 1 Mo (×2)", "bonds_to_the_slab_Å": {"H1–Mo(s)": [1.9], "H2–Mo(s)": [1.9]}, "own_bonds_Å": {"H1–H2": 0.87}, "bader_charge_e": -0.16, "bader_charges_e": {"H1": -0.08, "H2": -0.08}, "work_function_eV": {"the_layer_alone": 4.43, "with_it": 4.41}, "wavenumbers_cm-1": "240 310 402 859 1521 2521", "to_the_nearest_spectators_Å": ["H1–Br(l) 3.43", "H2–Br(l) 3.84", "H1–Br(l) 4.60"], "structure_Å": "H1 0.00 0.00 1.83; H2 0.85 -0.18 1.87; Mo(s) 0.49 -0.19 0.00; Br(l) 1.06 3.26 2.08; Br(l) 2.62 -3.58 2.10; Br(l) -2.82 -3.62 2.07"}, "doubts": ["Some of these results are doubtful; see the notes after them."], "notes_on_the_results": {"doubts": ["On PET-MAD 17 of 40 starts of H2* on the clean face broke up, so it may split as it lands. Its state is only the lowest that stayed whole."]}, "run_times": ["a search for a fragment's layers with the learned potential PET-MAD (78 atoms): 1,186 s on 16 vCPUs (AMD EPYC).", "anneals by molecular dynamics, and relaxations with a learned potential, and not DFT (68 atoms): 87 s on one shared H100.", "relaxations with a learned potential, and not DFT, 2 runs (68 to 70 atoms): 1 s each on one shared H100.", "rev-vdW-DF2 relaxation of a slab in our DFT code, 10 runs (68 to 70 atoms): 43 to 338 s each on 16 vCPUs (AMD EPYC, Intel Xeon).", "rev-vdW-DF2 single point on a slab in our DFT code, with a search for lower electronic states, 6 runs (68 to 70 atoms): 23 to 1,004 s each on 16 vCPUs (AMD EPYC, Intel Xeon).", "a search for a fragment's poses with the learned potential PET-MAD (66 atoms): 113 s on 16 vCPUs (AMD EPYC).", "a search for a fragment's poses among spectators with the learned potential PET-MAD (70 atoms): 278 s on 16 vCPUs (Intel Xeon).", "r²SCAN+rVV10 single point on a slab in our DFT code, with a search for lower electronic states, 4 runs (68 to 70 atoms): 98 to 221 s each on 16 vCPUs (AMD EPYC).", "optB88-vdW single point on a slab in our DFT code, with a search for lower electronic states, 4 runs (68 to 70 atoms): 29 to 134 s each on 16 vCPUs (AMD EPYC, Intel Xeon).", "RPBE single point on a slab in our DFT code, with a search for lower electronic states, 4 runs (68 to 70 atoms): 28 to 62 s each on 16 vCPUs (AMD EPYC, Intel Xeon).", "rev-vdW-DF2 force constants of an adsorbate by finite differences in our DFT code (70 atoms): 356 s on 16 vCPUs (Intel Xeon).", "rev-vdW-DF2 relaxation with a molecule's height held in our DFT code, with the learned potential PET-MAD choosing the steps, 2 runs (70 atoms): 113 to 241 s each on 16 vCPUs (Intel Xeon)."]}